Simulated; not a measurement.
{"formula": "Y2Cu2O5", "space_group": "C2/m", "property": "lattice thermal conductivity", "of": {"temperature_K": 300}, "method": {"name": "the phonons' Boltzmann equation with three-phonon, four-phonon and isotope scattering but none by spins, and wave-like tunnelling between branches, on forces from r²SCAN", "program": "The DFT code, phono3py 4.13 and FourPhonon 1.3, with our own scripts for the force constants", "known_error": "In our test of r²SCAN near 300 K on 7 crystals with such strongly damped phonons, it was typically a factor of 1.4 from the measured value, and mostly too low. None of those was a metal or a magnet, or held hydrogen."}, "notes": ["The crystal is taken as perfectly ordered, and any mixing of its elements on one kind of site, as in a solid solution, would usually lower the conductivity, and greatly if their masses differ widely.", "The conductivity is a mean over directions, for the perfect lattice as it is at 0 K, whether or not that survives to this temperature.", "The force constants were fitted to the forces in 78 randomly displaced supercells, with Born charges found by perturbation theory with PBEsol+U, on the crystal as relaxed in that, with a U of 7 eV on Cu.", "The strongest bonds set the cubic forces' share, which says little of a loosely held atom.", "The carriers' medians are weighted by the heat that each mode carries, and that of the free path needn't be the product of the other two. These medians follow whichever modes still carry the heat, so more scattering can raise them.", "Branches are counted from the lowest at each wavevector.", "The phonons' mesh has 1,430 wavevectors, and a listed mode's share of the heat is that of all its equivalent wavevectors together. The modes nearest Γ also stand for the longer waves that the mesh misses, so their shares, and those of the lowest frequencies, depend on the mesh. The four-phonon rates are sampled at random, so the lifetime and share of a mode that is scattered mostly that way can be far off.", "Tunnelling between branches is in the conductivity, and is left out of the shares of the heat and of the medians.", "The heat capacity and the diffusivity too are the vibrations' alone.", "Wavevectors q are in the reciprocal axes of the conventional cell.", "The remaining notes are on the crystal's structure and ground state.", "r²SCAN can choose the wrong magnetic order, or give one to a crystal that really has none."], "caution": "Some of these results are doubtful; see the notes after them.", "structure": {"cell": {"a": 12.34, "b": 3.894, "c": 4.89, "beta": 111.68}, "sites": [["Y", "4i", 0.3816, 0, 0.0977], ["Cu", "4i", 0.1033, 0, 0.3983], ["O", "2a", 0, 0, 0], ["O", "4i", 0.1903, 0, 0.8042], ["O", "4i", 0.4096, 0, 0.6245]], "relaxed_in": "r²SCAN", "starting_structure": "a calculated one from the Alexandria database"}, "values": {"conductivity_W_per_m_K": 3.2, "conductivity_by_axis_W_per_m_K": {"a": 2.4, "b": 4.0, "c": 2.7}, "principal_conductivities_W_per_m_K": [2.1, 3.4, 4.0], "isotopically_pure_conductivity_W_per_m_K": 3.2, "conductivity_in_100_nm_grains_W_per_m_K": 2.5, "conductivity_by_axis_within_one_100_nm_grain_W_per_m_K": {"a": 1.9, "b": 3.0, "c": 2.2}, "frequency_below_which_heat_is_carried_in_100_nm_grains_cm-1": {"50%": 95, "90%": 380}, "percent_of_heat_by_the_lowest_three_branches_in_100_nm_grains": 59, "lattice_thermal_diffusivity_mm2_per_s": 1.1, "isochoric_heat_capacity_MJ_per_m3_K": 2.78, "heat_carriers": {"median_free_path_nm": 14, "median_speed_km_per_s": 3.5, "median_lifetime_ps": 3.3, "percent_of_heat_capacity_that_carries_half_the_heat": 0.54}, "frequency_below_which_heat_is_carried_cm-1": {"50%": 71, "90%": 320}, "percent_of_heat_by_frequency_cm-1": {"0 to 50": 37, "50 to 100": 27, "100 to 150": 12, "150 to 200": 4, "200 to 250": 5, "250 to 300": 4, "300 to 350": 2, "350 to 400": 2, "400 to 450": 2, "over 450": 5}, "percent_of_heat_by_branch": {"1": 9, "2": 39, "3": 21, "4": 4, "5": 2, "6": 1, "7 to 27": 24}, "modes_that_carry_the_most_heat": [{"branch": 2, "at": "q = (0, 1/13, 0)", "equivalent_wavevectors": 2, "frequency_cm-1": 32, "speed_km_per_s": 4.7, "lifetime_ps": 96, "percent_of_heat": 8.8}, {"branch": 2, "at": "q = (0, 0, 1/11)", "equivalent_wavevectors": 2, "frequency_cm-1": 32, "speed_km_per_s": 4.8, "lifetime_ps": 46, "percent_of_heat": 3.9}, {"branch": 2, "at": "q = (1/5, 0, 0)", "equivalent_wavevectors": 2, "frequency_cm-1": 20, "speed_km_per_s": 3.4, "lifetime_ps": 99, "percent_of_heat": 3.7}, {"branch": 3, "at": "q = (1/5, 0, 0)", "equivalent_wavevectors": 2, "frequency_cm-1": 34, "speed_km_per_s": 5.9, "lifetime_ps": 27, "percent_of_heat": 3.1}, {"branch": 3, "at": "q = (0, 1/13, 1/11)", "equivalent_wavevectors": 4, "frequency_cm-1": 73, "speed_km_per_s": 7.5, "lifetime_ps": 7.7, "percent_of_heat": 2.8}, {"branch": 2, "at": "q = (1/5, 1/13, 0)", "equivalent_wavevectors": 4, "frequency_cm-1": 33, "speed_km_per_s": 3.8, "lifetime_ps": 20, "percent_of_heat": 1.9}, {"branch": 3, "at": "q = (0, 1/13, 0)", "equivalent_wavevectors": 2, "frequency_cm-1": 48, "speed_km_per_s": 7.2, "lifetime_ps": 6.8, "percent_of_heat": 1.4}, {"branch": 2, "at": "q = (1/5, 0, 1/11)", "equivalent_wavevectors": 2, "frequency_cm-1": 47, "speed_km_per_s": 4.6, "lifetime_ps": 23, "percent_of_heat": 1.4}], "heat_capacity_weighted_anharmonic_linewidth_percent_of_frequency": 7.3, "cubic_forces_at_classical_thermal_displacements_percent_of_harmonic": 17, "four_phonon_percent_of_heat_carrying_phonons_scattering": 15, "tunnelling_percent_of_conductivity": 19}, "ground_state": {"method": "r²SCAN", "program": "dft", "energy_above_hull_meV_per_atom": 61, "magnetic_order": "antiferromagnetic"}, "notes_on_the_results": {"notes": ["The direction of the lowest principal value lies 26° from a.", "The forces are those of the antiferromagnetic state that was calculated, at 0 K. Its spins then have less symmetry than the crystal, so the fit averages the force constants over their domains, and misses the harmonic forces by 0.6%. Heat that the spins carry is left out, and so is their scattering of phonons. That scattering would lower the lattice's part, above all where the spins are disordered. In our test at 300 K, MnF₂, MnO and MnTe, and NiO and Fe₂O₃ with a U, came out at 0.7 to 1.4 times their measured conductivities, but Cr₂O₃ at 3.4 times.", "The conductivity would be 20% higher without four-phonon scattering, and unchanged in the relaxation-time approximation.", "Our own correction for the longest sound waves, which phono3py's mesh samples poorly, gives 12% of the conductivity.", "The grains' walls are taken to scatter every phonon. The conductivity in grains includes 0.59 W/(m K) of tunnelling, which was calculated again with the walls' scattering added to the modes' widths. The values by axis within one grain include tunnelling.", "Tunnelling isn't calculated again for the mean values without four-phonon scattering and with one isotope of each element, but is held at 0.59 W/(m K).", "By the fitted force constants, the lowest optical mode at Γ is 101 cm⁻¹, with 49% of its kinetic energy on Y and 48% on Cu; and the lowest mode of the waves that double the cell, at the zone-boundary point q = (1, 0, 0), is 62 cm⁻¹, moving the atoms mostly along c, with 50% of its kinetic energy on Y, 33% on Cu and 17% on O. A mode can be low because its atoms are heavy, so these shares needn't show which atom is held most loosely.", "At 300 K its phonons are strongly damped. Heat then also shifts their frequencies, which is left out, and can change the value by a third or more.", "A separate calculation of its harmonic spectrum, by frozen waves, found no imaginary mode at its own wavevectors.", "The remaining notes are on the crystal's structure and ground state.", "Another structure of this formula, a measured one (COD 1539599) in space group Pna2_1, lies 30 meV per atom below the crystal.", "Without a U, the gap in r²SCAN of a compound with moments on an open d shell can be several times too narrow."]}, "run_times": {"this_property": ["Drawing of randomly displaced supercells: 3 s on 4 vCPUs (AMD EPYC).", "r²SCAN single point, 82 runs (spin-polarised): from 12 s (54 atoms, 12 k-points) to 86 s (90 atoms, 12 k-points) on 16 vCPUs (AMD EPYC), summing to 46 min.", "PBEsol+U single point, 4 runs (18 atoms, spin-polarised): from 10 s (24 k-points, light settings) to 21 s (60 k-points) on 4 vCPUs (AMD EPYC), summing to 60 s.", "PBEsol+U single point (18 atoms, 192 k-points, spin-polarised): 16 s on 16 vCPUs (AMD EPYC).", "PBEsol+U search for the lowest filling of the orbitals, 2 runs (18 atoms, 18 k-points, spin-polarised, light settings): 8 to 14 s each on 4 vCPUs (AMD EPYC).", "PBEsol+U relaxation (18 atoms, 60 k-points, spin-polarised, 6 steps): 21 s on 16 vCPUs (AMD EPYC).", "PBEsol+U single point with band energies, 3 runs (18 atoms, 192 k-points, spin-polarised): from 17 s (bands at 15 k-points) to 26 s (bands at 196 k-points) on 16 vCPUs (AMD EPYC), summing to 64 s.", "PBEsol+U DFPT permittivity and Born charges with their ground state (18 atoms, 120 k-points, further k-points of its own for the field's response, spin-polarised): 74 s on 16 vCPUs (AMD EPYC).", "phono3py and FourPhonon, phonon Boltzmann transport with three-phonon scattering and randomly sampled four-phonon processes, after a fit of force constants to given forces (9 atoms, 1,430 three-phonon q-points): 6.6 min on 16 vCPUs (Intel Xeon).", "Together these used 15 vCPU-hours."]}}